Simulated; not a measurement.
{"formula": "Co4SnSe8", "space_group": "F-43m", "property": "piezoelectric response", "method": {"name": "r²SCAN, from the Berry phases and stresses of strained cells, the Born charges and the vibrations at Γ, at 0 K", "program": "dft", "known_error": "In our tests of r²SCAN on three crystals like wurtzite, d₃₃ was 2 to 20% from the measured one, and a soft crystal's coefficients, or those whose electrons' and atoms' parts largely cancel, can be much further off."}, "notes": ["The coefficients are the independent ones of one domain, in Voigt's notation, with x along a and y in the plane of a and b. e is for a held strain, and d for a free crystal. Both change sign in the inverted crystal.", "The values leave out spin–orbit coupling.", "The remaining notes are on the crystal's structure and ground state.", "With spin–orbit coupling a gap in r²SCAN is usually too narrow, so it needn't be nearer the real one than the gap without."], "caution": "Some of these results are doubtful; see the notes after them.", "structure": {"cell": {"a": 10.283}, "sites": [["Co", "16e", 0.3809, 0.3809, 0.3809], ["Sn", "4a", 0, 0, 0], ["Se", "16e", 0.1432, 0.1432, 0.1432], ["Se", "16e", 0.6081, 0.6081, 0.6081]], "relaxed_in": "r²SCAN", "starting_structure": "a calculated one from the Alexandria database"}, "values": {"largest_longitudinal_e_C_per_m2": 0.06, "largest_longitudinal_d_pC_per_N": 0.7, "largest_shear_d_pC_per_N": 1.2, "size_of_hydrostatic_d_pC_per_N": 0.0, "largest_longitudinal_g_mV_m_per_N": 4.2, "largest_thickness_coupling_k2_percent": 0.0, "largest_shear_thickness_coupling_k2_percent": 0.0, "largest_clamped_film_e31f_C_per_m2": 0.05, "largest_harvesting_figure_GPa": 0.02, "e_C_per_m2": {"e14": 0.05}, "d_pC_per_N": {"d14": 1.2}, "elastic_constants_GPa": {"C11": 94.1, "C12": 54.6, "C44": 43.0}}, "ground_state": {"method": "r²SCAN", "program": "dft", "energy_above_hull_meV_per_atom": 32, "magnetic_order": "none"}, "notes_on_the_results": {"notes": ["The longitudinal e is largest in size along [111], at +0.06 C/m². Of that, −0.07 comes from the electrons with the atoms held, and +0.13 from the atoms' shifts.", "A plate's most nearly longitudinal thickness vibration has a coupling k² of under 0.1%, however the plate is cut. A shear thickness vibration's k² is under 0.1% in any cut.", "In a film that its substrate holds in the plane, the transverse coefficient e₃₁,f, which is the charge on its faces for a stretch in the plane, is up to 0.05 C/m² in size, with the film's normal along [001]. With that normal, e₃₁,f is −0.05 C/m² for a stretch along (x, y, z) = (0.71, −0.71, 0.00), against +0.05 for one across that. Of the −0.05, +0.06 comes from the electrons with the atoms held, and −0.11 from the atoms' shifts. The harvesting figure e₃₁,f²/ε is under 0.1 GPa.", "In size, the largest longitudinal d is 0.7 pC/N, along [111]. The largest voltage coefficient g of a plate with electrodes on its faces, which is d over the free crystal's permittivity, both along its normal, is 4.2 mV m/N, along [111]. The largest shear coefficient of any cut is 1.2 pC/N in size, with the field along [001], and the shear in the plane normal to the field. The crystal isn't polar, so an equal pressure on all sides gives no polarisation.", "No total e here reaches 0.1 C/m², and two programs' values can differ by 0.02 C/m², so e and the figures that follow from it are rough.", "The remaining notes are on the crystal's structure and ground state.", "At its size, the gap in r²SCAN is typically 20 to 40% too narrow, by our tests, and can be under half the real one."]}, "run_times": {"this_property": ["r²SCAN DFPT Γ-point phonons, permittivity and Born charges with their ground state (13 atoms, 5×5×5 k-mesh, 7×7×7 k-mesh for the density and further k-points of its own for the field's response): 68 s on 16 vCPUs (AMD EPYC).", "r²SCAN single point with Berry-phase polarisation (13 atoms, 7×7×7 k-mesh): 21 s on 4 vCPUs (Intel Xeon).", "r²SCAN single point with Berry-phase polarisation, 2 runs (13 atoms, 7×7×7 k-mesh): 16 to 33 s each on 16 vCPUs.", "Together these used 33 vCPU-minutes."]}}